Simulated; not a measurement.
{"title": "The residual resistivity of Mo (bcc) with Br on sites of Mo, 6.0 for each 100 of all its sites", "composition, at.%": {"Mo": 94.0, "Br": 6.0}, "the perfect crystal": "Mo (bcc), Im-3m (229)", "series": ["The residual resistivity of Mo (bcc) with Br on sites of Mo", "The residual resistivity of Mo (bcc) with defects, about 6 for each 100 of all the crystal's sites", "The residual resistivity of metals with Br on sites of the host, about 6 for each 100 of all the crystal's sites"], "method": "The Kubo–Greenwood formula, summed by our own script on the levels and velocities of plane-wave PAW DFT in VASP 6.6.1, in r²SCAN, PBEsol and LDA, all on structures that PBEsol relaxed at 400 eV on 2×2×2 k-points. Each method has one self-consistent run on each cell, on 8 other inequivalent k-points, at 400 eV, with a Gaussian smearing of 0.1 eV and the PBE PAW datasets Br and Mo. The runs have no spin, and no moments were tried. A periodic cell conducts perfectly by itself, so each one's conductivity, as a mean over directions, was summed with an added scattering rate η of 0.1 to 0.5 eV (a Lorentzian's half width), and fitted to 1/(ρ + aη) + cη. The result is the cells' mean ρ, and the extrapolation is our own. The atoms are at rest, so it leaves out phonons, as well as grain boundaries, surfaces, spin–orbit coupling and localisation beyond the cell.", "structures found by": "Three supercells of different shapes each had 200 Mo sites. In each, 12 random Mo atoms were replaced by Br. Each cell was shaken and relaxed on the learned potential PET-MAD, and PBEsol then relaxed its atoms and its cell. The disorder is frozen in, and wasn't annealed. We didn't calculate whether the crystal would hold so much, or would hold it in this form, so a real film may instead have other defects, clusters or a second phase.", "our tests": "We compared about 680 of our results with about 3 defects for each 100 sites, in PBEsol, with the dilute limit by another method and program, which they needn't match exactly. In hosts with ample carriers, about 530 defects with no spin gave a median of 0.99 times that limit, with four fifths between 0.78 and 1.22 times, and all between 0.3 and 2.5. Another 70 weak scatterers, whose limit is under 5 µΩ·cm, gave 0.8 to 2.3 times, and 34 that were run with spin 0.2 to 1.9. In semimetals and other hosts with few carriers, 46 gave 0.1 to 3.3 times. That leaves out the cases that we call unresolved and ten whose guests lay in another place, and no larger amount was compared. The functionals share these errors, so their spread is no bound on them.", "lab check": "This method narrowly passed its lab check on crystals. r²SCAN (or PBEsol, for three with moments) was off by a factor of 1.32 on average, where our limit for passing is 1.35, against the measured residual resistivities of 21 crystals with 2 to 26% of vacancies or solutes. It gave 0.6 to 1.3 times the measured value, but 3.5 times for one nitride whose perfect crystal is unstable. It put in the right order all ten pairs that differ only in amount, and whose measured values differ by over 20%. None had interstitials or exchanged atoms, and none was of NiAl, TiN, Ru, Mo, Rh or Ir.", "results": {"r²SCAN": {"the residual resistivity, in µΩ·cm": 51.9, "the same from each cell alone, µΩ·cm": [51.8, 50.3, 53.8], "the same from η of 0.2 to 0.6 eV, µΩ·cm": 53.3, "the same for the perfect crystal, which should give zero, µΩ·cm": 0.1, "states at the Fermi level, per eV and atom": 0.6, "the perfect crystal's states there": 0.52}, "PBEsol": {"the residual resistivity, in µΩ·cm": 49.7, "the same from each cell alone, µΩ·cm": [51.1, 47.3, 50.6], "the same from η of 0.2 to 0.6 eV, µΩ·cm": 51.2, "the same for the perfect crystal, which should give zero, µΩ·cm": 0.1, "states at the Fermi level, per eV and atom": 0.64, "the perfect crystal's states there": 0.57}, "LDA": {"the residual resistivity, in µΩ·cm": 48.9, "the same from each cell alone, µΩ·cm": [50.4, 46.6, 49.8], "the same from η of 0.2 to 0.6 eV, µΩ·cm": 50.4, "the same for the perfect crystal, which should give zero, µΩ·cm": 0.1, "states at the Fermi level, per eV and atom": 0.64, "the perfect crystal's states there": 0.57}}, "the methods' range, as % of their mean": 6, "the resistivity over the number of defects for each 100 of all the sites, µΩ·cm": {"r²SCAN": 8.7, "PBEsol": 8.3, "LDA": 8.2}, "each element's rough share of the states at the Fermi level within the atoms' spheres, in r²SCAN, %": {"Mo": 98, "Br": 2}, "the relaxed cells, in PBEsol": {"density, g/cm³": 10.3, "the perfect crystal's density, g/cm³": 10.5, "swelling over the perfect crystal with as many sites, % by volume (unsure by 0.5 points or more)": 0.6, "the largest principal strain of any cell against the perfect crystal, at equal volumes, % (unsure by up to 2 points)": 0.1, "rms move of the atoms from their sites, Å": 0.06, "shortest and typical distance from an atom of the first element to the nearest of the second, Å": {"Br–Br": [2.96, 3.32], "Br–Mo": [2.47, 2.6], "Mo–Mo": [2.59, 2.67]}}, "the first cell": {"vectors, Å": [[-3.128, -6.25, -12.513], [3.129, -12.505, 6.259], [-14.079, -1.563, 4.693]], "atoms, Å": [["Br", -4.72, -17.13, -4.71], ["Br", -7.83, -17.17, 1.63], ["Br", -1.72, -14.2, -1.74], ["Br", 0.03, -12.55, 0.07], ["Br", -9.34, -9.35, 0.0], ["Br", -9.39, -6.28, 0.03], ["Br", -9.42, -12.53, 6.26], ["Br", -1.51, -4.68, -1.55], ["Br", 0.08, -9.34, 3.13], ["Br", -4.58, -7.78, 4.74], ["Br", -1.65, -4.76, 1.61], ["Br", -11.01, -4.62, 4.63], ["Mo", -9.4, -18.75, -3.14], ["Mo", -7.87, -17.2, -4.69], ["Mo", -6.25, -15.62, -6.26], ["Mo", -6.27, -18.77, -3.12], ["Mo", -3.13, -15.64, -6.18], ["Mo", -1.57, -14.07, -7.83], ["Mo", -1.5, -17.21, -4.69], ["Mo", -14.09, -14.07, -4.69], ["Mo", -12.51, -12.53, -6.22], ["Mo", -14.07, -17.19, -1.58], ["Mo", -12.51, -15.62, -3.12], ["Mo", -10.96, -14.04, -4.69], ["Mo", -9.38, -12.5, -6.25], ["Mo", -7.83, -10.88, -7.82], ["Mo", -6.25, -9.39, -9.39], ["Mo", -4.7, -7.77, -10.96], ["Mo", -12.53, -18.75, 0.0], ["Mo", -10.95, -17.19, -1.55], ["Mo", -9.4, -15.64, -3.12], ["Mo", -7.85, -14.07, -4.64], ["Mo", -6.25, -12.5, -6.26], ["Mo", -4.68, -10.91, -7.74], ["Mo", -3.12, -9.38, -9.37], ["Mo", -7.82, -17.2, -1.61], ["Mo", -6.26, -15.61, -3.13], ["Mo", -4.7, -13.99, -4.69], ["Mo", -3.12, -12.49, -6.27], ["Mo", -1.56, -10.95, -7.82], ["Mo", -4.7, -17.21, -1.51], ["Mo", -3.15, -15.64, -3.15], ["Mo", -1.55, -14.05, -4.79], ["Mo", 0.0, -15.64, -3.13], ["Mo", -15.66, -9.36, -6.24], ["Mo", -14.05, -7.76, -7.8], ["Mo", -14.05, -10.94, -4.64], ["Mo", -12.5, -9.38, -6.24], ["Mo", -10.94, -7.8, -7.83], ["Mo", -14.06, -14.06, -1.58], ["Mo", -12.51, -12.49, -3.11], ["Mo", -10.94, -10.95, -4.7], ["Mo", -9.38, -9.38, -6.26], ["Mo", -7.82, -7.8, -7.82], ["Mo", -6.24, -6.26, -9.36], ["Mo", -12.52, -15.64, 0.0], ["Mo", -10.95, -14.09, -1.56], ["Mo", -9.39, -12.51, -3.12], ["Mo", -7.81, -10.93, -4.69], ["Mo", -6.26, -9.37, -6.25], ["Mo", -4.7, -7.81, -7.83], ["Mo", -3.1, -6.27, -9.39], ["Mo", -11.01, -17.18, 1.57], ["Mo", -9.4, -15.61, -0.02], ["Mo", -7.81, -14.08, -1.57], ["Mo", -6.28, -12.48, -3.13], ["Mo", -4.69, -10.93, -4.69], ["Mo", -3.12, -9.37, -6.23], ["Mo", -1.57, -7.82, -7.82], ["Mo", -6.26, -15.62, 0.01], ["Mo", -4.77, -14.07, -1.54], ["Mo", -3.15, -12.5, -3.14], ["Mo", -1.57, -10.94, -4.71], ["Mo", -3.13, -15.63, 0.0], ["Mo", 0.01, -12.48, -3.2], ["Mo", 0.0, -15.7, 0.0], ["Mo", -14.07, -7.81, -4.69], ["Mo", -12.52, -6.25, -6.26], ["Mo", -14.08, -10.94, -1.57], ["Mo", -12.52, -9.37, -3.1], ["Mo", -10.96, -7.88, -4.74], ["Mo", -9.38, -6.27, -6.25], ["Mo", -12.53, -12.52, 0.01], ["Mo", -10.95, -10.96, -1.57], ["Mo", -9.39, -9.39, -3.17], ["Mo", -7.82, -7.8, -4.71], ["Mo", -6.24, -6.27, -6.24], ["Mo", -4.69, -4.75, -7.81], ["Mo", -12.43, -15.62, 3.14], ["Mo", -10.95, -14.07, 1.57], ["Mo", -9.41, -12.56, 0.0], ["Mo", -7.83, -10.95, -1.56], ["Mo", -6.25, -9.37, -3.13], ["Mo", -4.69, -7.8, -4.69], ["Mo", -3.12, -6.27, -6.26], ["Mo", -9.37, -15.65, 3.14], ["Mo", -7.81, -14.02, 1.55], ["Mo", -6.27, -12.49, 0.0], ["Mo", -4.7, -10.94, -1.57], ["Mo", -3.12, -9.39, -3.12], ["Mo", -1.56, -7.81, -4.7], ["Mo", -6.25, -15.61, 3.14], ["Mo", -4.69, -14.07, 1.58], ["Mo", -3.2, -12.48, 0.01], ["Mo", -1.58, -10.88, -1.58], ["Mo", -14.07, -10.93, 1.56], ["Mo", -1.56, -14.07, 1.64], ["Mo", 1.59, -14.07, 1.59], ["Mo", -15.64, -6.26, -3.13], ["Mo", -14.08, -7.81, -1.58], ["Mo", -12.51, -6.27, -3.11], ["Mo", -12.56, -9.39, 0.02], ["Mo", -10.99, -7.81, -1.63], ["Mo", -9.38, -6.24, -3.18], ["Mo", -7.76, -4.68, -4.71], ["Mo", -12.48, -12.49, 3.11], ["Mo", -10.96, -10.96, 1.56], ["Mo", -7.78, -7.82, -1.63], ["Mo", -6.26, -6.25, -3.13], ["Mo", -4.69, -4.69, -4.69], ["Mo", -10.87, -14.07, 4.69], ["Mo", -9.37, -12.5, 3.08], ["Mo", -7.8, -10.94, 1.57], ["Mo", -6.21, -9.38, -0.01], ["Mo", -4.68, -7.81, -1.57], ["Mo", -3.14, -6.26, -3.13], ["Mo", -1.58, -4.68, -4.77], ["Mo", -9.38, -15.69, 6.28], ["Mo", -7.81, -14.07, 4.67], ["Mo", -6.26, -12.51, 3.12], ["Mo", -4.69, -10.95, 1.56], ["Mo", -3.14, -9.39, 0.01], ["Mo", -1.57, -7.84, -1.56], ["Mo", -4.67, -14.06, 4.7], ["Mo", -3.14, -12.51, 3.13], ["Mo", -1.6, -10.93, 1.59], ["Mo", -0.01, -9.35, -0.07], ["Mo", -1.57, -14.08, 4.73], ["Mo", -0.02, -12.55, 3.2], ["Mo", 1.48, -10.95, 1.54], ["Mo", -14.06, -4.68, -1.57], ["Mo", -14.1, -7.81, 1.57], ["Mo", -12.59, -6.27, 0.01], ["Mo", -10.93, -4.7, -1.48], ["Mo", -12.51, -9.37, 3.13], ["Mo", -10.99, -7.82, 1.63], ["Mo", -7.82, -4.68, -1.56], ["Mo", -6.25, -3.12, -3.13], ["Mo", -10.97, -10.95, 4.69], ["Mo", -9.4, -9.4, 3.17], ["Mo", -7.77, -7.81, 1.64], ["Mo", -6.24, -6.25, -0.02], ["Mo", -4.73, -4.69, -1.57], ["Mo", -3.12, -3.13, -3.12], ["Mo", -10.96, -14.08, 7.82], ["Mo", -7.81, -10.94, 4.69], ["Mo", -6.28, -9.39, 3.14], ["Mo", -4.69, -7.81, 1.52], ["Mo", -3.18, -6.32, 0.01], ["Mo", -7.82, -14.06, 7.85], ["Mo", -6.22, -12.51, 6.25], ["Mo", -4.7, -10.99, 4.68], ["Mo", -3.19, -9.38, 3.12], ["Mo", -1.56, -7.87, 1.57], ["Mo", 0.06, -6.31, 0.0], ["Mo", -3.13, -12.5, 6.24], ["Mo", -1.57, -10.94, 4.65], ["Mo", 0.0, -12.48, 6.26], ["Mo", 1.58, -10.94, 4.71], ["Mo", -14.09, -4.7, 1.56], ["Mo", -12.44, -6.27, 3.13], ["Mo", -10.92, -4.69, 1.48], ["Mo", -9.38, -3.05, -0.01], ["Mo", -12.51, -9.38, 6.26], ["Mo", -10.93, -7.87, 4.72], ["Mo", -9.4, -6.24, 3.18], ["Mo", -7.82, -4.7, 1.58], ["Mo", -6.28, -3.12, -0.01], ["Mo", -10.86, -10.96, 7.82], ["Mo", -9.38, -9.35, 6.26], ["Mo", -7.84, -7.81, 4.7], ["Mo", -6.26, -6.25, 3.11], ["Mo", -4.76, -4.68, 1.56], ["Mo", -3.17, -3.08, 0.0], ["Mo", -1.57, -1.51, -1.55], ["Mo", -9.38, -12.52, 9.44], ["Mo", -7.8, -10.9, 7.83], ["Mo", -6.28, -9.39, 6.28], ["Mo", -3.13, -6.25, 3.13], ["Mo", -0.02, -3.06, 0.0], ["Mo", -1.47, -7.82, 4.69], ["Mo", 0.0, -6.16, 3.11], ["Mo", -12.54, -3.14, 3.12], ["Mo", -12.47, -6.23, 6.25], ["Mo", -9.38, -3.1, 3.1], ["Mo", -7.81, -1.57, 1.57], ["Mo", -7.77, -4.69, 4.71], ["Mo", -6.28, -3.12, 3.13], ["Mo", -4.69, -1.61, 1.57], ["Mo", -14.06, -20.3, -1.56]]}, "run_times": ["relaxations with the learned potential PET-MAD, and not DFT, 4 runs (200 atoms): 33 to 55 s each on 4 vCPUs (AMD EPYC).", "PBEsol relaxation, in VASP, 8 runs (200 atoms): 509 to 6,068 s each on 32 vCPUs (AMD EPYC, Intel Xeon).", "r²SCAN single point with optical matrix elements, in VASP, 6 runs (200 atoms): 2,181 to 5,860 s each on 32 vCPUs (AMD EPYC).", "PBEsol single point with optical matrix elements, in VASP, 6 runs (200 atoms): 1,168 to 3,301 s each on 32 vCPUs (AMD EPYC).", "LDA single point with optical matrix elements, in VASP, 6 runs (200 atoms): 1,130 to 3,279 s each on 32 vCPUs (AMD EPYC)."]}